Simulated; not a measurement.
{"formula": "Ni7GaB2", "space_group": "I4/mmm", "property": "electric field gradients and quadrupole couplings", "method": {"name": "r²SCAN", "program": "our DFT code", "known_error": "In our tests on 74 crystals, none a known magnet or with a U, 83 quadrupole couplings lay typically 10% from the measured ones, but small ones can be far off, and in four salts with nearly degenerate d orbitals Fe's Mössbauer splittings were mostly 1.6 to 3 times too large."}, "notes": ["The gradients are for atoms at rest. Vzz is the tensor's principal value of largest size. A coupling is the size of eQVzz/h, for the isotope's tabulated quadrupole moment Q (Stone, IAEA, INDC(NDS)-0833, 2021). A site's number counts its element's sites in the structure's order.", "The gradients are those of the magnetic state, whose order, uneven filling of the orbitals or slight distortion can give a site a gradient or an asymmetry that the structure's symmetry forbids. Where it makes a site's atoms differ, the largest is given. An NQR line leaves out the hyperfine field of that order, which would split it."], "caution": "Some of these results are doubtful; see the notes after them.", "structure": {"cell": {"a": 3.436, "c": 16.918}, "sites": [["Ni", "2a", 0, 0, 0], ["Ni", "4d", 0, 0.5, 0.25], ["Ni", "8g", 0, 0.5, 0.1093], ["Ga", "2b", 0, 0, 0.5], ["B", "4e", 0, 0, 0.1787]], "relaxed_in": "r²SCAN", "starting_structure": "a calculated one from the Alexandria database"}, "values": {"sites": {"Ni1": {"Vzz_1e21_V_per_m2": -4.91, "asymmetry": 0.0, "isotope": "61Ni", "quadrupole_coupling_size_MHz": 19.2, "highest_NQR_line_MHz": 9.61}, "Ni2": {"Vzz_1e21_V_per_m2": -1.14, "asymmetry": 0.0, "isotope": "61Ni", "quadrupole_coupling_size_MHz": 4.46, "highest_NQR_line_MHz": 2.23}, "Ni3": {"Vzz_1e21_V_per_m2": -0.81, "asymmetry": 0.44, "isotope": "61Ni", "quadrupole_coupling_size_MHz": 3.17, "highest_NQR_line_MHz": 1.63}, "Ga": {"Vzz_1e21_V_per_m2": -0.37, "asymmetry": 0.0, "Vzz_axis": "along c", "isotope": "69Ga", "quadrupole_coupling_size_MHz": 1.52, "highest_NQR_line_MHz": 0.761}, "B": {"Vzz_1e21_V_per_m2": 0.17, "asymmetry": 0.0, "isotope": "11B", "quadrupole_coupling_size_MHz": 0.17, "highest_NQR_line_MHz": 0.085}}}, "ground_state": {"method": "r²SCAN", "program": "our DFT code", "energy_above_hull_meV_per_atom": 62, "magnetic_order": "ferromagnetic", "kind_of_order_is_decided_in_this_method": false}, "notes_on_the_results": {"notes": ["By Löwdin's projections, Ga's p orbital along the axis of Vzz holds 0.93 electrons, and the two across it 0.86 each on average. These counts move charge from anions to cations, so they compare only between sites with like neighbours, and to about 0.03 electron. In our tests an imbalance of under 0.2 electron followed the gradient poorly.", "The gradient at Ni1, Ni2 and Ni3 is less sure than the known error says. In our repeats of gradients over 0.3 × 10²¹ V/m² that passed our other checks, our DFT code's and VASP's sizes differed by over a quarter at 17 of 48 sites of Ni and 12 of 44 of Ir, against 4% of all others.", "At Ni1, Ni2, Ni3 and B, a coarser mesh of k-points may change the gradient by up to a quarter, or by 0.04 × 10²¹ V/m² where it is small.", "The remaining notes are on the crystal's structure and ground state.", "The magnetic order is undecided, since the lowest states are too close to rank with confidence. DFT often gives a metal weak moments that the real one lacks, so this one's may not be real."]}, "run_times": {"this_property": ["Our DFT code, r²SCAN single point with electric field gradients, 2 runs (10 atoms, spin-polarised): 1.7 min (2,048 k-points) and 3.1 min (3,888 k-points) on 16 vCPUs (AMD EPYC).", "Our DFT code, r²SCAN single point (10 atoms, 800 k-points, spin-polarised): 2.2 min on 4 vCPUs (AMD EPYC).", "Together these used 85 vCPU-minutes."]}}